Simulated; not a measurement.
{"formula": "Cr14MoO24", "space_group": "P-1", "property": "refractive index and optical absorption", "method": {"name": "r²SCAN+U by independent particles, moved to HSE06's gap, without excitons, local fields, phonons or spin–orbit coupling", "program": "dft", "known_error": "We have no test on magnets, and in our tests on 54 other crystals with direct gaps over 1.2 eV, it missed the refractive index measured below the gap by 3% on average."}, "notes": ["In a magnet one shift for all transitions is crude, and those within an ion's own shell, which colour many such crystals, are missing.", "The onsets share the error of HSE06's gap. In our tests on 44 magnetic insulators of 3d metals, HSE06 missed the measured gap, mostly an edge of absorption, by 0.7 eV on average, and was usually too wide.", "Coordinates of k are in the reciprocal axes of the conventional cell.", "The remaining notes are on the crystal's structure and ground state.", "In our tests on oxides, the gap in r²SCAN with a U missed measured ones by 0.5 eV on average, and was about as often too wide as too narrow.", "r²SCAN+U can choose the wrong magnetic order, or give one to a crystal that really has none."], "caution": "Some of these results are doubtful; see the notes after them.", "values": {"refractive_index_at_long_wavelengths": 2.37, "electronic_permittivity": 5.63, "refractive_index_at_589_nm": 2.69, "refractive_index_at_589_nm_by_polarisation": {"at 29° from b": 2.45, "at 33° from a": 2.71, "at 49° from c": 2.88}, "birefringence_at_long_wavelengths": 0.129, "birefringence_at_589_nm": 0.427, "abbe_number": null, "onset_of_direct_absorption_at_1_per_μm_eV": 2.08, "onset_above_band_gap_eV": 0.07, "onset_of_direct_absorption_at_10_per_μm_eV": 4.22, "direct_absorption_at_589_nm_per_μm": 2.2, "efficiency_of_an_ideal_solar_cell_0.5_μm_thick_by_direct_absorption_percent": 19.6}, "structure": {"cell": {"a": 5.026, "b": 5.385, "c": 16.586, "alpha": 83.91, "beta": 81.32, "gamma": 62.31}, "sites": [["Cr", "2i", 0.0626, 0.4601, 0.413], ["Cr", "2i", 0.064, 0.6742, 0.2104], ["Cr", "2i", 0.2083, 0.7779, 0.8295], ["Cr", "2i", 0.3189, 0.699, 0.6618], ["Cr", "2i", 0.3079, 0.9207, 0.4622], ["Cr", "2i", 0.4022, 0.0911, 0.0901], ["Cr", "2i", 0.4357, 0.8402, 0.2888], ["Mo", "1a", 0, 0, 0], ["O", "2i", 0.0148, 0.7114, 0.9382], ["O", "2i", 0.0408, 0.7375, 0.4859], ["O", "2i", 0.1068, 0.118, 0.3616], ["O", "2i", 0.1554, 0.1125, 0.8916], ["O", "2i", 0.214, 0.4988, 0.7629], ["O", "2i", 0.2322, 0.9535, 0.1886], ["O", "2i", 0.2557, 0.5695, 0.3123], ["O", "2i", 0.2911, 0.9846, 0.7324], ["O", "2i", 0.3644, 0.3576, 0.61], ["O", "2i", 0.3851, 0.3879, 0.1474], ["O", "2i", 0.4095, 0.8088, 0.0169], ["O", "2i", 0.4883, 0.191, 0.4378]], "relaxed_in": "r²SCAN+U (U = 1 eV on Cr and 2.7 eV on Mo)", "starting_structure": "a calculated one from the Materials Project"}, "ground_state": {"method": "r²SCAN+U", "program": "dft", "energy_above_hull_meV_per_atom": 63, "magnetic_order": "antiferromagnetic"}, "notes_on_the_results": {"notes": ["Every transition is moved up by 0.98 eV, which makes the least direct gap 2.08 eV, as in HSE06. The band gap in HSE06 is 2.01 eV, and without phonons nothing is absorbed between the two. The calculated cell is nearly 4 copies of a smaller one, whose bands it folds together, so the least direct gap here may be an indirect gap of that smaller cell.", "The transition across r²SCAN+U's least direct gap, at the zone-boundary point k = (0.5, 0.5, 0.5) in this cell's folded zone, is weak: its Kane energy 2|p|²/m is 0.03 eV, as a mean over polarisations. No transition at that point up to 3.0 eV higher has a mean Kane energy of 1 eV.", "Some polarisation reaches 1 per μm at 2.08 eV, and at 2.23 eV all of them do, a spread of 0.15 eV. The first polarisation lies at 31° from a and the last at 17° from b, 77° apart.", "Up to 9 eV, the mean ε₂, smoothed by 0.1 eV, has peaks of 1.3 at 2.7 eV, 5.1 at 4.8 eV and 7.5 at 6.9 eV.", "Light of 589 nm lies above the direct gap, so the index there is the real part of a complex one, which we haven't tested and which can change fast with the wavelength. The mean index rises by 0.0413 from 656 to 486 nm, for an Abbe number of 40.8, which doesn't count, since the crystal absorbs at or near those wavelengths.", "Sunlight (AM1.5G) offers 14.4 mA/cm² above the band gap of 2.01 eV, of which a film 500 nm thick on a mirror, with no reflection at its front, absorbs 12.5 by direct transitions. With only the radiative loss of a perfect absorber with that gap, a film's efficiency would be 19.6%.", "The remaining notes are on the crystal's structure and ground state.", "Against the structure on which the magnetic orders were first compared, the lowest one's relaxation shifts atoms by up to 0.06 Å."]}, "run_times": {"this_property": ["HSE06 single point with band energies (39 atoms, 24 k-points, bands at 4 k-points, spin-polarised): 3.0 min on 32 vCPUs (Intel Xeon).", "r²SCAN+U single point with independent-particle optics (39 atoms, 128 k-points, 347 bands, k·p interpolation between the k-points, spin-polarised): 6.3 min on 16 vCPUs (AMD EPYC).", "r²SCAN+U single point with independent-particle optics (39 atoms, 128 k-points, 1 k-point for the optics, 122 empty bands, spin-polarised): 6.2 min on 16 vCPUs (AMD EPYC).", "Together these used 5.0 vCPU-hours."]}}